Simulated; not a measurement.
{"formula": "Ag2Au3Sn2", "space_group": "P-1", "property": "orbital make-up of the electronic states", "method": {"name": "r²SCAN, with Löwdin's projections of the states", "program": "our DFT code", "known_error": "In our tests on 61 crystals, our DFT code and VASP agreed within 0.05 eV on a centre and 1 point on a share nine times in ten, but another choice of orbitals often changes a share by 10 to 60% of itself, and typically moves a centre by 0.1 eV, or by 0.3 for an early metal's d and 0.7 for a metal's p."}, "notes": ["Our DFT code projects the states on free atoms' orbitals, made orthogonal by Löwdin's method, and our own script averages over energy, so counts and shares are approximate.", "A shell's centre is the mean energy of the middle 80% of its filled states, over all its element's atoms, and its marks are the means around their 10% and 90% points. Its count includes its share of the bonds, so a formally empty shell has one too.", "Energies are from the Fermi level, and states are counted down to −12 eV, or −17 for Sn 5s and Sn 5p. A shell may have gaps between its marks, so its centre is a mean and needn't be a level. Weight in a distant band can pull a mark far out, and the centre too.", "Densities of states are of both spins, and are converged to about 5%, except beside narrow peaks and in dips. Those at the Fermi level are averaged over about 0.1 eV, so beside a steep edge they take in its tail.", "The rest of the states lies in shells that aren't named, such as most elements' outer s, or in no orbital, as between the atoms. Most metals' empty p shells aren't projected on, so their neighbours' counts and shares take in part of that weight.", "These states are calculated without spin–orbit coupling, which would split Au 5d and Sn 5p."], "structure": {"cell": {"a": 4.371, "b": 4.907, "c": 7.139, "alpha": 82.78, "beta": 80.75, "gamma": 68.81}, "sites": [["Ag", "2i", 0.164, 0.7062, 0.4422], ["Au", "1a", 0, 0, 0], ["Au", "2i", 0.26, 0.4388, 0.833], ["Sn", "2i", 0.3923, 0.1595, 0.2474]], "relaxed_in": "r²SCAN", "starting_structure": "a calculated one from the Alexandria database"}, "values": {"filled_shells": {"Ag 4d": {"electrons_per_atom": 9.8, "centre_eV": -4.88, "lower_mark_eV": -6.0, "upper_mark_eV": -3.6}, "Au 5d": {"electrons_per_atom": 9.7, "centre_eV": -4.69, "lower_mark_eV": -6.3, "upper_mark_eV": -3.1}, "Sn 5s": {"electrons_per_atom": 1.7, "centre_eV": -7.36, "lower_mark_eV": -9.7, "upper_mark_eV": -1.6}, "Sn 5p": {"electrons_per_atom": 2.9, "centre_eV": -3.6, "lower_mark_eV": -6.7, "upper_mark_eV": -0.5}}, "states_at_the_fermi_level_per_eV_per_atom": 0.29, "mean_states_per_eV_per_atom_in_ranges_from_the_fermi_level": {"−1.5 to 0 eV": 0.34, "−0.3 to 0 eV": 0.32, "0 to 0.3 eV": 0.27, "0 to 1.5 eV": 0.29}, "shares_at_the_fermi_level_percent": {"Sn 5p": 48, "Au 5d": 13, "Sn 5s": 8, "Ag 4d": 4, "the rest": 27}, "states_at_the_fermi_level_per_eV_per_atom_of_its_element": {"Ag 4d": 0.043, "Au 5d": 0.087, "Sn 5s": 0.079, "Sn 5p": 0.5}}, "ground_state": {"method": "r²SCAN", "program": "our DFT code", "energy_above_hull_meV_per_atom": 104, "magnetic_order": "none"}, "notes_on_the_results": {"notes": ["Within 1.5 eV of the Fermi level the density of states, per eV and atom and averaged over about 0.1 eV, is highest (0.37) at −1.00 eV. Within 1.5 eV of the Fermi level it is lowest (0.26) at +0.65 eV."]}, "run_times": {"this_property": ["Our DFT code, r²SCAN single point with density of states (7 atoms, 360 k-points, 2,400-point k-mesh for the density of states): 28 s on 16 vCPUs (AMD EPYC)."]}}